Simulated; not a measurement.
{"formula": "V2FeB2", "space_group": "P4/mbm", "property": "orbital make-up of the electronic states", "method": {"name": "r²SCAN, with Löwdin's projections of the states", "program": "our DFT code", "known_error": "In our tests on 61 crystals, our DFT code and VASP agreed within 0.05 eV on a centre and 1 point on a share nine times in ten, but another choice of orbitals often changes a share by 10 to 60% of itself, and typically moves a centre by 0.1 eV, or by 0.3 for an early metal's d and 0.7 for a metal's p."}, "notes": ["Our DFT code projects the states on free atoms' orbitals, made orthogonal by Löwdin's method, and our own script averages over energy, so counts and shares are approximate.", "A shell's centre is the mean energy of the middle 80% of its filled states, over all its element's atoms, and its marks are the means around their 10% and 90% points. Its count includes its share of the bonds, so a formally empty shell has one too.", "Energies are from the Fermi level, and states are counted down to −12 eV, or −17 for V 3d and B 2p. A shell may have gaps between its marks, so its centre is a mean and needn't be a level. Weight in a distant band can pull a mark far out, and the centre too.", "Densities of states are of both spins, and are converged to about 5%, except beside narrow peaks and in dips. Those at the Fermi level are averaged over about 0.1 eV, so beside a steep edge they take in its tail.", "The rest of the states lies in shells that aren't named, such as most elements' outer s, or in no orbital, as between the atoms. Most metals' empty p shells aren't projected on, so their neighbours' counts and shares take in part of that weight.", "The remaining notes are on the crystal's structure and ground state.", "r²SCAN puts the magnetic metals Cr, Fe and Co too low in energy beside many of their compounds, so one that has been made can seem unstable, most of all where that element is among its competing phases.", "r²SCAN can give a metal moments that are too large, or that the real one lacks, and can choose the wrong order."], "values": {"filled_shells": {"V 3d": {"electrons_per_atom": 3.9, "centre_eV": -2.49, "lower_mark_eV": -5.8, "upper_mark_eV": -0.4}, "Fe 3d": {"electrons_per_atom": 6.7, "centre_eV": -2.62, "lower_mark_eV": -4.7, "upper_mark_eV": -0.8}, "B 2p": {"electrons_per_atom": 2.7, "centre_eV": -4.09, "lower_mark_eV": -7.7, "upper_mark_eV": -1.8}}, "states_at_the_fermi_level_per_eV_per_atom": 0.4, "mean_states_per_eV_per_atom_in_ranges_from_the_fermi_level": {"−1.5 to 0 eV": 0.56, "−0.3 to 0 eV": 0.52, "0 to 0.3 eV": 0.35, "0 to 1.5 eV": 0.57}, "shares_at_the_fermi_level_percent": {"V 3d": 67, "Fe 3d": 21, "B 2p": 8, "the rest": 4}, "states_at_the_fermi_level_per_eV_per_atom_of_its_element": {"V 3d": 0.67, "Fe 3d": 0.41, "B 2p": 0.079}}, "structure": {"cell": {"a": 5.56, "c": 3.032}, "sites": [["V", "4g", 0.178, 0.678, 0], ["Fe", "2b", 0, 0, 0.5], ["B", "4h", 0.3879, 0.8879, 0.5]], "relaxed_in": "r²SCAN", "starting_structure": "a calculated one from the Alexandria database"}, "ground_state": {"method": "r²SCAN", "program": "our DFT code", "energy_above_hull_meV_per_atom": 51, "magnetic_order": "antiferromagnetic"}, "notes_on_the_results": {"notes": ["Within 1.5 eV of the Fermi level the density of states, per eV and atom and averaged over about 0.1 eV, is highest (0.98) at the upper end of that range. Within 1.5 eV of the Fermi level it is lowest (0.34) at +0.20 eV."]}, "run_times": {"this_property": ["Our DFT code, r²SCAN single point with density of states (10 atoms, 588 k-points, 3,168-point k-mesh for the density of states, spin-polarised): 63 s on 16 vCPUs (Intel Xeon)."]}}